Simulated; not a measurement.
{"formula": "CuNb2O6", "space_group": "P2_1/c", "property": "relaxed structure and formation energy", "method": {"name": "r²SCAN", "program": "dft", "known_error": "On oxides and halides in our tests, it missed measured formation enthalpies by 0.07 eV per atom and volumes by 1% on average. Its competing phases and elements may have used any of our builds. Put on one zero, their energies agreed within 0.13 meV per atom in nine of ten, but about one magnetic run in fifty ended in another state."}, "notes": ["A learned potential took the relaxation's first steps, and DFT finished it. No distortion of lower symmetry was looked for, except any that an order of spins or orbitals brings, so the crystal may be unstable against one.", "The hull is built from a list of measured and predicted phases of these elements, in the same method. Most of those were relaxed by a learned potential and then loosely by DFT, which in a few left the potential's cell as it was.", "In our tests the cohesive energies of 22 transition metals missed by 0.4 eV per atom on average, and a compound carries its elements' errors in proportion.", "A label such as Nb1 counts that element's sites, in the structure's order.", "The formation energy is relative to fcc Cu, bcc Nb and O₂ molecules.", "Its gap is called direct or indirect in the zone of the magnetic cell, which is twice as large as the crystal's primitive cell and folds its bands.", "r²SCAN can choose the wrong magnetic order, or give one to a crystal that really has none."], "caution": "Some of these results are doubtful; see the notes after them.", "structure": {"cell": {"a": 4.999, "b": 14.221, "c": 5.786, "beta": 92.35}, "sites": [["Cu", "4e", 0.2497, 0.0023, 0.1537], ["Nb", "4e", 0.2372, 0.6584, 0.2084], ["Nb", "4e", 0.2707, 0.1623, 0.6517], ["O", "4e", 0.0511, 0.5987, 0.9321], ["O", "4e", 0.073, 0.5773, 0.4068], ["O", "4e", 0.0978, 0.246, 0.3452], ["O", "4e", 0.4012, 0.7449, 0.9133], ["O", "4e", 0.4443, 0.0789, 0.8397], ["O", "4e", 0.4363, 0.0967, 0.3562]], "relaxed_in": "r²SCAN", "before_relaxation": {"source": "a measured one from the Crystallography Open Database", "space_group": "P2_1/c", "cell": {"a": 5.006, "b": 14.173, "c": 5.762, "beta": 91.67}, "sites": [["Cu", "4e", 0.2498, 0.0002, 0.158], ["Nb", "4e", 0.237, 0.6607, 0.2037], ["Nb", "4e", 0.2647, 0.1615, 0.6534], ["O", "4e", 0.056, 0.5969, 0.9229], ["O", "4e", 0.0737, 0.5781, 0.4009], ["O", "4e", 0.0963, 0.2451, 0.3552], ["O", "4e", 0.4002, 0.7448, 0.9086], ["O", "4e", 0.4357, 0.0799, 0.8481], ["O", "4e", 0.4373, 0.0965, 0.3622]]}}, "values": {"formation_energy_eV_per_atom": -2.416, "energy_above_hull_meV_per_atom": 2, "cohesive_energy_eV_per_atom": 6.17, "band_gap_eV": 1.27, "gap_is_direct": true, "least_direct_gap_eV": 1.27, "density_g_per_cm3": 5.58, "volume_Å3_per_atom": 11.42, "magnetic_order": "antiferromagnetic", "kind_of_order_is_decided_in_this_method": true, "net_moment_μB_per_formula_unit": 0.0, "dimensions_of_bonding": 3, "is_polar": false, "nearest_neighbours_Å": {"Nb–O": 1.81, "Cu–O": 1.92}, "neighbours": {"Cu": "6 O (4 at 1.92 to 2.00 and 2 at 2.36 to 2.40 Å) [CuO₆ octahedron, uneven bonds, angles 81 to 102°]", "Nb1 and Nb2": "6 O at 1.81 to 2.28 Å [NbO₆ octahedron, uneven bonds, angles 76 to 108°]", "O1": "2 Nb at 1.89 and 2.01 Å (111° apart) and 1 Cu at 2.40 Å", "O2": "1 Nb at 1.84 Å and 2 Cu at 1.95 and 2.00 Å", "O3 and O4": "3 Nb at 1.94 to 2.28 Å", "O5": "1 Nb at 1.81 Å and 2 Cu at 1.92 and 2.36 Å", "O6": "2 Nb at 1.90 and 2.14 Å and 1 Cu at 1.99 Å"}, "shortest_distances_of_other_pairs_Å": {"Cu–Cu": 3.01, "Nb–Nb": 3.22, "Cu–Nb": 3.41}, "lowest_mixture_of_other_formulas": [{"formula": "Nb2O5", "space_group": "C2/c", "share_of_atoms": 0.778, "formation_energy_eV_per_atom": -2.889, "structure_is_from": "the Materials Project"}, {"formula": "CuO", "space_group": "C2/c", "share_of_atoms": 0.222, "formation_energy_eV_per_atom": -0.771, "structure_is_from": "the Materials Project"}], "energy_above_that_mixture_meV_per_atom": 2}, "measured": ["Measured at an unlisted temperature: a = 5.006 Å, b = 14.173 Å, c = 5.762 Å and β = 91.67° (Norwig et al., Journal of Solid State Chemistry, 1995; COD 1006090). The relaxed volume is 0.6% larger. In the measured cell, the relaxed fractional coordinates put every atom within 0.07 Å of its measured place.", "Measured on CuNb2O6 (phase not stated): band gap 1.9 eV (powder, p-type, solution combustion synthesis, calcined at 600 C).", "Measured on CuNb2O6 (phase not stated): density 5.6 g/cm³.", "Measured: volume 11.35 Å³/atom (diffraction)."], "notes_on_the_results": {"notes": ["Through its 6 O, Cu shares edges with 2 Cu, and corners with 8 Nb. Through its 6 O, each Nb shares edges with 2 Nb, and corners with 4 Cu and 4 Nb (Nb–O–Nb 127 to 133°).", "Another structure of this formula, a measured one (COD 1006088) in space group Pbcn, lies 4 meV per atom above the crystal, which counts as a tie, and has nearly the same volume.", "The relaxed crystal is itself among the listed phases, one from the Materials Project, and the Materials Project or the COD lists a sample in its space group.", "Without a U, the gap in r²SCAN of a compound with moments on an open d shell can be several times too narrow."]}, "run_times": {"relaxation_and_ground_state": ["The learned potential PET-MAD, first guess at the structure, which DFT may not use (36 atoms): 18 s on 4 vCPUs (AMD EPYC).", "r²SCAN single point, 26 runs (spin-polarised): from 9 s (36 atoms, 24 k-points, light settings) to 84 s (36 atoms, 96 k-points) on 16 vCPUs (AMD EPYC), summing to 12 min.", "r²SCAN single point (36 atoms, 24 k-points, light settings): 17 s on 4 vCPUs (AMD EPYC).", "r²SCAN relaxation, 2 runs (36 atoms, 24 k-points, spin-polarised): 36 s (7 steps) and 43 s (5 steps) on 16 vCPUs (AMD EPYC).", "r²SCAN single point with band energies, 3 runs (72 atoms, 48 k-points, spin-polarised): from 49 s (bands at 10 k-points) to 96 s (bands at 50 k-points) on 16 vCPUs (AMD EPYC), summing to 3.9 min.", "Together these used 4.7 vCPU-hours."]}}